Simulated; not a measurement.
{"material": "amorphous H₃₁B₂₇C₂₃N₁₉ at 2.721 g/cm³", "nominal_atomic_percent": {"B": 27.0, "C": 23.0, "H": 31.0, "N": 19.0}, "how_its_cells_were_made": "Learned potentials (NEPs) cooled 6 melts of about 128 atoms (starting temperature 4000 K) at 140 to 560 K/ps, at the stated density. Of several coolings of each, the amorphous one of lowest energy was annealed by the learned potential PET-MAD. The amorphous ones were 6 from NEP89. VASP, in r²SCAN+rVV10 without spin, then relaxed each glass's atoms at 0 K. Springs hindered gas molecules from forming while it was hot, and where there is Si they also hinder any O from bonding to C or H. The density is an input. So fast a quench leaves far more dangling bonds than a real film has, and the composition may really crystallise or unmix.", "cell": "Number 3 of 6. One cell's values scatter about the glass's.", "atoms_in_the_cell": {"B": 35, "C": 29, "H": 39, "N": 24}, "structure": {"method": "A learned potential's quench, last relaxed in r²SCAN+rVV10 by our DFT code.", "cubic_cell_side_angstrom": 8.762, "positions_angstrom": {"B": [[0.98, 3.76, 4.39], [6.99, 5.83, 5.92], [0.69, 1.71, 0.88], [8.13, 0.09, 8.34], [8.55, 5.2, 2.81], [2.44, 4.51, 8.63], [4.0, 3.11, 7.09], [3.4, 7.55, 6.03], [2.38, 1.15, 6.62], [6.18, 0.03, 4.91], [2.77, 6.16, 1.68], [1.64, 1.62, 3.34], [2.49, 0.84, 1.94], [5.86, 0.02, 2.08], [0.04, 8.5, 4.11], [8.42, 4.21, 6.09], [6.92, 2.65, 4.53], [7.58, 2.92, 2.17], [4.32, 1.83, 5.13], [7.27, 4.56, 3.93], [2.57, 4.87, 5.94], [4.94, 7.51, 4.28], [3.54, 5.53, 3.86], [2.47, 7.78, 3.55], [7.11, 1.4, 0.11], [4.2, 6.2, 0.36], [6.93, 7.3, 3.5], [8.48, 3.66, 8.7], [7.81, 7.2, 1.31], [1.39, 7.36, 5.63], [3.62, 3.12, 3.98], [0.16, 5.25, 0.58], [4.35, 2.9, 8.67], [3.66, 8.32, 8.51], [6.32, 4.12, 7.42]], "C": [[7.86, 7.34, 8.6], [7.57, 7.25, 5.97], [4.98, 4.68, 5.48], [1.83, 8.35, 1.43], [7.51, 8.01, 4.68], [4.35, 7.63, 7.23], [4.5, 1.45, 0.39], [0.27, 6.65, 7.9], [5.24, 0.2, 3.55], [1.11, 1.6, 7.34], [2.66, 5.97, 0.22], [4.09, 0.95, 3.98], [5.83, 6.34, 3.73], [0.9, 0.66, 8.5], [2.57, 6.37, 5.67], [6.14, 5.27, 4.72], [4.6, 7.63, 0.78], [6.18, 1.03, 6.26], [4.14, 4.26, 1.81], [7.38, 1.09, 7.28], [2.01, 8.35, 8.74], [5.8, 2.35, 5.54], [5.8, 1.17, 0.98], [5.15, 4.99, 0.88], [1.74, 6.94, 8.27], [5.36, 3.55, 6.36], [8.64, 1.43, 6.5], [0.17, 7.3, 6.55], [3.43, 6.95, 4.43]], "H": [[2.69, 3.0, 1.25], [6.96, 7.8, 6.66], [8.46, 1.66, 3.82], [7.67, 0.43, 0.7], [5.36, 8.01, 7.17], [3.73, 1.26, 1.2], [5.81, 2.03, 1.63], [7.76, 4.79, 0.44], [0.96, 6.62, 1.97], [2.17, 6.84, 7.31], [5.3, 0.83, 6.86], [7.58, 2.65, 7.27], [0.89, 6.56, 3.9], [5.61, 7.74, 0.43], [3.82, 5.03, 7.43], [5.45, 5.94, 2.81], [0.26, 8.3, 6.9], [5.38, 3.01, 2.91], [1.64, 4.38, 2.59], [8.51, 2.19, 5.78], [6.65, 1.21, 3.14], [6.0, 5.41, 1.39], [5.48, 7.76, 5.41], [4.59, 6.57, 7.51], [6.92, 7.02, 8.16], [8.04, 5.73, 3.89], [1.41, 3.3, 6.33], [4.71, 5.52, 6.11], [0.04, 0.6, 5.85], [6.33, 3.46, 0.67], [4.16, 0.87, 8.22], [4.5, 7.77, 1.86], [8.2, 5.41, 6.04], [0.1, 5.61, 7.68], [2.45, 0.29, 4.99], [6.49, 5.49, 7.13], [1.25, 2.61, 7.7], [0.75, 8.48, 1.68], [2.22, 2.33, 5.08]], "N": [[0.43, 0.99, 3.76], [7.45, 4.27, 2.5], [3.44, 1.97, 6.31], [3.1, 4.36, 7.23], [1.05, 4.73, 3.33], [3.33, 3.64, 0.75], [2.86, 0.57, 3.35], [1.19, 4.17, 5.85], [1.01, 4.22, 0.2], [2.31, 7.32, 2.2], [3.7, 4.41, 4.79], [1.09, 7.53, 4.15], [7.03, 2.14, 3.21], [8.1, 2.46, 0.82], [1.66, 2.01, 1.86], [0.02, 6.19, 1.73], [2.32, 8.64, 5.9], [2.08, 2.74, 4.15], [5.65, 3.89, 0.05], [3.45, 5.28, 2.49], [8.06, 3.59, 4.77], [7.02, 7.9, 2.19], [4.41, 3.21, 2.72], [7.78, 3.69, 7.37]]}}, "density": {"method": "It's an input.", "g_per_cm3": 2.72}, "pressure": {"method": "The static pressure at that density, in r²SCAN+rVV10 by our DFT code.", "known_error": "It was within 1.5 GPa of VASP's in 19 films. It depends on the quench, and isn't a prediction of a deposited film's stress.", "caution": "Some of these results are doubtful; see the notes after them.", "gpa": 36.4, "notes_on_the_results": {"caution": ["At this density the quenched network is strongly compressed, so the values below aren't those of a film that is free of stress."]}}, "thermal_conductivity": {"method": "Calculated by the harmonic theory of Allen and Feldman, in r²SCAN+rVV10 without spin, by our plane-wave PAW DFT code. That relaxed the cell's atoms again at its volume, to 0.003 eV/Å, and found its force constants by perturbation theory, at 500 eV and the k-point (¼, ¼, ¼). They were interpolated to 4×4×4 wavevectors, with the long-ranged forces of the Born charges. A mode's diffusivity sums its couplings to the others by the heat flux, and we gave that sum's delta function a Gaussian's standard deviation of 2.6 meV, which is four spacings of the lower half of the modes. The modes have Bose–Einstein statistics, and the structure is frozen at every temperature. Anharmonicity, the long free paths of sound waves, any electrons' heat and a film's interfaces are left out.", "known_error": "It failed its check, and can read far too low. For 17 films of silicon nitride, silicon and carbon at room temperature, it gave a median 0.7 of the measured value, and 0.4 to 1.0 for eight in ten. It told them apart no better than one constant does. Hydrogenated silicon came out at a third of the measured value, and a bulk diamond-like carbon at under a tenth. Three carbon films read 0.8 to 1.5 at room temperature, and 0.4 to 0.9 at 100 K.", "cautions": ["Some of these results are doubtful; see the notes after them."], "at_300_k_w_per_m_k": 1.7, "along_x_y_and_z_at_300_k_w_per_m_k": [1.61, 1.59, 1.9], "by_temperature_w_per_m_k": {"100 K": 0.428, "150 K": 0.793, "200 K": 1.14, "250 K": 1.45, "300 K": 1.7, "400 K": 2.08, "500 K": 2.34, "600 K": 2.51}, "notes_on_the_results": {"cautions": ["In this cell, halving or doubling the Gaussian changes the value at 300 K by 10%.", "In this cell, halving or doubling the Gaussian changes the value at 100 K by 32%."]}}, "dielectric_response": {"method": "Perturbation theory in r²SCAN+rVV10 by our DFT code, on a shifted 2×2×2 mesh, with the ions' part from the harmonic modes at Γ. One soft mode can dominate that part in a cell.", "known_error": "These weren't checked against measurements, and defect levels in a quenched cell's gap can inflate them. In 16 cells the electronic constant was a median 7% above that of a method in VASP, and the static one 11%.", "electronic_dielectric_constant": 5.49, "static_dielectric_constant": 8.24, "mean_born_charges_e": {"B": 1.64, "C": -0.53, "H": 0.12, "N": -1.95}}, "run_times": ["r²SCAN+rVV10 relaxation, perturbation theory with a field and Allen–Feldman sums in our DFT code (127 atoms): 470 s on 16 vCPUs (AMD EPYC)."]}